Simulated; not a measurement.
{"formula": "KBeAmF6", "space_group": "P2_1/m", "property": "relaxed structure and formation energy", "method": {"name": "r²SCAN", "program": "dft", "known_error": "On compounds of Pa to Cm in our tests, with or without rVV10, it missed over 50 measured formation enthalpies by 0.07 to 0.08 eV per atom and 147 volumes by 2.2% on average."}, "notes": ["DFT took every step of the relaxation. No distortion of lower symmetry was looked for, except any that an order of spins or orbitals brings, so the crystal may be unstable against one.", "The values with spin–orbit coupling rest on a further run, with no atom moved and the spins started along c. All the others leave it out. With Pa to Cm we haven't tested the coupling's effect on the formation energy against measurement, and it can differ much between functionals and between programs.", "The hull is built from a list of measured and predicted phases of these elements, in the same method. Most of those were relaxed by a learned potential and then loosely by DFT, which in a few left the potential's cell as it was.", "In our tests the cohesive energies of Th to Cm missed by up to 1 eV per atom.", "The density takes Am's mass number as 243.", "A label such as F1 counts that element's sites, in the structure's order.", "Our list of phases has no other structure of this formula, so none was compared.", "Nearly all the compounds of Am from which the hull is built are copies of like elements' compounds, so a missing competing phase is likelier than usual.", "A partly filled 5f shell has several states in r²SCAN, and a calculation can end in one that is up to 0.1 eV per atom above the lowest, with another gap and another ranking of the magnetic orders. In our tests against measurement, r²SCAN bound trivalent americium too weakly, by about 0.8 eV for each Am atom, and tetravalent by 0.4. So it can make americium divalent where it really isn't.", "The moments on americium are the spins alone, without the orbital moment. In trivalent americium, the usual kind, the orbital moment cancels the spin, so americium may really have no moment.", "Americium has no stable isotope, so this crystal is radioactive.", "With spin–orbit coupling a gap in r²SCAN is usually too narrow, so it needn't be nearer the real one than the gap without.", "r²SCAN can choose the wrong magnetic order, or give one to a crystal that really has none."], "structure": {"cell": {"a": 6.339, "b": 6.056, "c": 7.141, "beta": 112.2}, "sites": [["K", "2e", 0.0679, 0.25, 0.2079], ["Be", "2e", 0.7634, 0.25, 0.5291], ["Am", "2e", 0.3858, 0.25, 0.8174], ["F", "2e", 0.5369, 0.25, 0.5608], ["F", "2e", 0.9696, 0.25, 0.7343], ["F", "4f", 0.2229, 0.5456, 0.5963], ["F", "4f", 0.3094, 0.5028, 0.0374]], "relaxed_in": "r²SCAN", "before_relaxation": {"source": "a guess, made by putting other elements into another crystal's structure, with its cell estimated from like compounds, by learned potentials and a fit to DFT's volumes", "space_group": "P2_1/m", "cell": {"a": 6.401, "b": 6.089, "c": 7.181, "beta": 112.03}, "sites": [["K", "2e", 0.0668, 0.25, 0.1969], ["Be", "2e", 0.7697, 0.25, 0.5369], ["Am", "2e", 0.3865, 0.25, 0.8146], ["F", "2e", 0.562, 0.25, 0.5882], ["F", "2e", 0.9849, 0.25, 0.7327], ["F", "4f", 0.2301, 0.5403, 0.5895], ["F", "4f", 0.3145, 0.5023, 0.0319]]}}, "values": {"formation_energy_eV_per_atom": -3.662, "energy_above_hull_meV_per_atom": 10, "cohesive_energy_eV_per_atom": 5.02, "band_gap_eV": 0.91, "gap_is_direct": true, "least_direct_gap_eV": 0.91, "density_g_per_cm3": 5.3, "volume_Å3_per_atom": 14.1, "magnetic_order": "antiferromagnetic", "kind_of_order_is_decided_in_this_method": true, "net_moment_μB_per_formula_unit": 0.0, "formation_energy_with_spin_orbit_eV_per_atom": -3.675, "band_gap_with_spin_orbit_eV": 0.57, "dimensions_of_bonding": 3, "is_polar": false, "nearest_neighbours_Å": {"Be–F": 1.54, "Am–F": 2.35, "K–F": 2.75}, "neighbours": {"K": "12 F at 2.75 to 3.20 Å [distorted KF₁₂ anticuboctahedron]", "Be": "4 F (1 at 1.54 and 3 at 1.55 Å) [BeF₄ tetrahedron]", "Am": "8 F (4 at 2.35, 3 at 2.37 and 1 at 2.48 Å)", "F1": "1 Be at 1.54 Å, 1 Am at 2.37 Å and 1 K at 3.09 Å", "F2": "1 Be at 1.55 Å, 1 Am at 2.48 Å and 3 K (2 at 3.08 and 1 at 3.20 Å)", "F3": "1 Be at 1.55 Å, 1 Am at 2.35 Å and 2 K at 2.97 and 3.13 Å", "F4": "2 Am at 2.35 and 2.37 Å (111° apart) and 2 K at 2.75 and 2.80 Å"}, "shortest_distances_of_other_pairs_Å": {"K–Be": 3.51, "Be–Am": 3.7, "Am–Am": 3.9}, "lowest_mixture_of_other_formulas": [{"formula": "KBeF3", "space_group": "P2_12_12_1", "share_of_atoms": 0.556, "formation_energy_eV_per_atom": -3.383, "structure_is_from": "the Materials Project"}, {"formula": "AmF3", "space_group": "P6_3cm", "share_of_atoms": 0.444, "formation_energy_eV_per_atom": -4.032, "structure_is_by_analogy": true}], "energy_above_that_mixture_meV_per_atom": 10}, "notes_on_the_results": {"notes": ["Through its 4 F, Be shares corners with 4 Am. Through its 8 F, Am shares edges with 2 Am, and corners with 4 Be. That count leaves out K.", "The formation energy is relative to bcc K, hcp Be, distorted double hcp Am (antiferromagnetic in r²SCAN, unlike the real metal) and F₂ molecules.", "The relaxed crystal is itself among the listed phases, one built by analogy with a form of KYBeF₆.", "The band gap is direct, at the zone-boundary point k = (0.5, 0.5, −0.5). The valence bands are as high at the zone-boundary point k = (0.5, 0, −0.5), to within 0.01 eV. r²SCAN puts the filled 5f levels of americium too high and the empty ones too low, so the real gap may be much wider than r²SCAN's, as it was by 1.5 to 2 eV in our tests of three dioxides. Here k is in the reciprocal axes of the conventional cell."]}, "run_times": {"relaxation_and_ground_state": ["r²SCAN single point, 5 runs (18 atoms, spin-polarised): from 21 s to 78 s (both of those: 48 k-points, light settings) on 4 vCPUs, summing to 4.0 min.", "r²SCAN single point, 13 runs (spin-polarised): from 18 s (36 atoms, 24 k-points, light settings) to 76 s (18 atoms, 192 k-points) on 16 vCPUs, summing to 7.5 min.", "r²SCAN relaxation (18 atoms, 72 k-points, spin-polarised, 10 steps): 2.1 min on 16 vCPUs (Intel Xeon).", "r²SCAN single point with band energies, 3 runs (18 atoms, spin-polarised): from 36 s (48 k-points, bands at 13 k-points) to 1.9 min (150 k-points, bands at 172 k-points) on 16 vCPUs, summing to 3.4 min.", "r²SCAN+SOC single point with band energies, 2 runs (18 atoms, 48 k-points): 2.6 min (bands at 13 k-points) and 12 min (with a search for the band edges over many further k-points) on 16 vCPUs (Intel Xeon).", "Together these used 7.7 vCPU-hours."]}}